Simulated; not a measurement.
{"formula": "La8Zn", "space_group": "I4/mmm", "property": "relaxed structure and formation energy", "method": {"name": "r²SCAN", "program": "dft", "known_error": "On alloys and other crystals with few anions or none in our tests, it missed measured formation enthalpies by 0.05 eV per atom and volumes by 1.5% on average. Its competing phases and elements may have used any of our builds. Put on one zero, their energies agreed within 0.13 meV per atom in nine of ten, but about one magnetic run in fifty ended in another state."}, "notes": ["The hull is built from a list of measured and predicted phases of these elements, in the same method. Most of those were relaxed by a learned potential and then loosely by DFT, which in a few left the potential's cell as it was.", "The states at the Fermi level are averaged over about 0.1 eV.", "A label such as La1 counts that element's sites, in the structure's order.", "The formation energy is relative to double hcp La and hcp Zn.", "Our list of phases has no other structure of this formula, so none was compared."], "caution": "Some of these results are doubtful; see the notes after them.", "structure": {"cell": {"a": 10.954, "c": 5.067}, "sites": [["La", "8h", 0.3312, 0.3312, 0], ["La", "8i", 0.3088, 0, 0], ["Zn", "2a", 0, 0, 0]], "relaxed_in": "r²SCAN", "before_relaxation": {"source": "a calculated one from the Alexandria database", "space_group": "I4/mmm", "cell": {"a": 10.918, "c": 5.121}, "sites": [["La", "8h", 0.3343, 0.3343, 0], ["La", "8i", 0.3172, 0, 0], ["Zn", "2a", 0, 0, 0]]}}, "values": {"formation_energy_eV_per_atom": 0.002, "energy_above_hull_meV_per_atom": 82, "cohesive_energy_eV_per_atom": 3.66, "band_gap_eV": 0.0, "states_at_fermi_level_per_eV_per_atom": 1.38, "unenhanced_sommerfeld_coefficient_mJ_per_K2_per_mol_of_atoms": 3.25, "density_g_per_cm3": 6.43, "volume_Å3_per_atom": 33.78, "magnetic_order": "none", "dimensions_of_bonding": 3, "is_polar": false, "nearest_neighbours_Å": {"La–Zn": 3.38, "La–La": 3.49}, "neighbours": {"La1": "10 La at 3.49 to 3.70 Å and 2 Zn at 3.64 Å [cuboctahedron]", "La2": "1 Zn at 3.38 Å and 11 La at 3.49 to 4.19 Å", "Zn": "12 La (4 at 3.38 and 8 at 3.64 Å) [cuboctahedron]"}, "lowest_mixture_of_other_formulas": [{"formula": "La", "share_of_atoms": 0.667}, {"formula": "La2Zn", "space_group": "I4/mmm", "share_of_atoms": 0.333, "formation_energy_eV_per_atom": -0.242, "structure_is_by_analogy": true}], "energy_above_that_mixture_meV_per_atom": 82}, "notes_on_the_results": {"notes": ["DFT reaches this structure both by itself and after a learned potential has taken the relaxation's first steps. No distortion of lower symmetry was looked for, except any that an order of spins or orbitals brings, so the crystal may be unstable against one.", "In a separate calculation of its elastic constants at 0 K, a strain lowered the structure's energy, so it came out mechanically unstable. These values are for it undistorted.", "No lower state came from starting with parallel or opposed spins."]}, "run_times": {"relaxation_and_ground_state": ["The learned potential PET-MAD, first guess at the structure, which DFT may not use (9 atoms): 10 s on 4 vCPUs (AMD EPYC).", "r²SCAN single point, 9 runs (9 atoms): from 20 s (160 k-points, light settings) to 77 s (160 k-points, spin-polarised, light settings) on 4 vCPUs (Intel Xeon), summing to 7.7 min.", "r²SCAN single point, 10 runs (spin-polarised, light settings): from 9 s (18 atoms, 80 k-points) to 29 s (9 atoms, 160 k-points) on 16 vCPUs, summing to 3.0 min.", "r²SCAN relaxation, 2 runs (9 atoms, 160 k-points): 10 s (2 steps) and 26 s (10 steps) on 16 vCPUs (Intel Xeon).", "r²SCAN relaxation (9 atoms, 48 k-points, 5 steps): 38 s on 4 vCPUs (Intel Xeon).", "r²SCAN single point with band energies (9 atoms, 160 k-points, bands at 82 k-points): 9 s on 16 vCPUs (AMD EPYC).", "Together these used 95 vCPU-minutes."]}}